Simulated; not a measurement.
{"formula": "MgNiSb", "space_group": "F-43m", "property": "surface energy and work function", "of": {"face": "(1 0 0)", "terminations": ["MgSb, with Ni at 1.51 Å beneath it as cut", "Ni, with MgSb at 1.51 Å beneath it as cut"]}, "method": {"name": "r²SCAN on a slab", "program": "dft", "known_error": "In our r²SCAN tests, work functions were 0.2 eV too low on average and up to 0.7 (37 faces of 16 crystals), and five elements' mean surface energies within 21% of measurement; compounds' are untested."}, "notes": ["The slab has no spin, so any moment that Ni would take up at the face is left out.", "The surface stress is rough: in our test on one face of a metal, it went from 0.8 to 1.9 N/m with the mesh and the thickness.", "The cut breaks 11.0 Mg–Ni (2.61 Å), 11.0 Mg–Sb (3.02 Å) and 11.0 Ni–Sb (2.61 Å) bonds per nm², for the two new faces together.", "The slab's two sides differ, so its energy and stress are their means, and any pair of numbers is in the order of the terminations.", "The slab is bare and stoichiometric. A learned potential (PET-OMat) chose its cut and starting positions, from which r²SCAN relaxed it, with its middle held. A reconstruction may have been missed, and no other thickness was tried.", "The values leave out spin–orbit coupling."], "values": {"mean_surface_energy_J_per_m2": 1.26, "work_function_eV": [3.96, 4.03], "mean_tensile_surface_stress_averaged_over_directions_N_per_m": 0.3, "outer_atoms_move_out_from_slab_middle_A": [{"Mg": -0.03, "Sb": -0.04}, {"Ni": -0.22}]}, "structure": {"cell": {"a": 6.033}, "sites": [["Mg", "4a", 0, 0, 0], ["Ni", "4c", 0.25, 0.25, 0.25], ["Sb", "4b", 0.5, 0.5, 0.5]], "relaxed_in": "r²SCAN", "starting_structure": "a calculated one from the Materials Project", "slab": {"atoms": 15, "thickness_A": 15.1, "surface_cell": {"a": 4.27, "b": 4.27, "gamma": 90.0}}}, "ground_state": {"method": "r²SCAN", "program": "dft", "energy_above_hull_meV_per_atom": 0, "magnetic_order": "none"}, "notes_on_the_results": {"notes": ["Another cut of this face gives 1.23 J/m²."]}, "run_times": {"this_property": ["The learned potential PET-OMat, first guess at the structure, which DFT may not use (3 atoms): 7 s on 4 vCPUs (Intel Xeon).", "The learned potential PET-OMat, screening and relaxations of candidate slabs, 3 runs (at most 112 atoms): from 18 s (1 face) to 92 s (7 faces) on 16 vCPUs, summing to 2.1 min.", "r²SCAN relaxation in a fixed cell (21 atoms, 54 k-points, cell with vacuum, 4 steps): 4 s on one H100 GPU.", "r²SCAN relaxation in a fixed cell, 3 runs (cell with vacuum, 4 steps): from 10 s (12 atoms, 81 k-points) to 48 s (30 atoms, 36 k-points) on 16 vCPUs (AMD EPYC), summing to 76 s.", "r²SCAN single point, 6 runs: from 20 s (3 atoms, 3,211 k-points) to 2.1 min (21 atoms, 117 k-points, cell with vacuum) on 4 vCPUs, summing to 5.4 min.", "r²SCAN single point, 2 runs (cell with vacuum): 21 s (15 atoms, 169 k-points) and 45 s (30 atoms, 81 k-points) on 16 vCPUs (AMD EPYC).", "Together these used 94 vCPU-minutes and 4 s of an H100.", "These runs were for 4 cuts of its faces together."]}}